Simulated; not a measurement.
{"material": "amorphous Ge₃₇Sb₂₄S₃₉", "family": "selector and phase-change alloys", "design": {"base": "Ge", "second": "Sb", "second_percent": 24, "third": "S", "third_percent": 39, "fourth": null, "fourth_percent": 0}, "nominal_atomic_percent": {"Ge": 37.0, "S": 39.0, "Sb": 24.0}, "method": "A learned potential (a NEP) cooled 6 melts of about 100 atoms (starting temperature 1200 K) at 0.7 K/ps, under 0.3 GPa, and another, PET-MAD, annealed them. r²SCAN+rVV10 then relaxed each glass's atoms and volume at 0 K. The melts were cooled under a load, which was chosen to bring six trial glasses near their measured densities. So fast a quench leaves more disorder than a real glass has, and the composition may really crystallise or unmix. The cells were relaxed in r²SCAN+rVV10 at one k-point, without spin, first by VASP and then more tightly by our DFT code, which moved a cell's atoms by up to 0.10 Å. The density, the neighbours, the spectrum and HSE06's levels are our DFT code's, of the cells as it left them. The moduli, the formation energy and any dielectric constant are VASP's, of the cells as VASP had left them. A cell counts as relaxed if no force is over 0.15 eV/Å. A learned potential proposes how the ions follow a strain or a field, and directions in which it slides are pinned. That can leave one cell's modulus a fifth too high. The moduli are Voigt's averages, an upper bound. Neighbours are counted within 0.4 Å of the sum of their covalent radii but not across four-membered rings, and their means are over the atoms. The mean bond length averages each kind of bond's median. The formation energy is from the elements' crystals and molecules, whose runs had their own cutoff and k-meshes, with no correction. The electrons' responses are plain r²SCAN's. The spectrum is our DFT code's, of independent electrons on a 2×2×2 mesh, with the empty bands raised by HSE06's shift. Tauc's line is fitted where α is 100,000 to 400,000 per cm. The index is at 1550 nm, from that spectrum alone. The index leaves out the defects' absorption, below the Tauc gap or under 0.25 eV in r²SCAN. From that cut up to the foot of the range of Tauc's fit, or to 0.2 eV above the cut if that is higher, ε₂ is capped by a curve of Tauc's form, (1 − cut/E)², which is scaled to meet the spectrum there, so that ε₂ falls to zero with no step. That shape is a choice. The index's standard error holds the cut and the cap still. A nearly gapless cell's index can be a fifth from the others'. In plain r²SCAN the mean gap of the cells is 0.54 eV at Γ, but 0.36 eV on the spectrum's mesh, so a gap at Γ can overstate a cell's band gap.", "check_against_measurements": {"summary": "Against measurements on chalcogenide films and glasses, this method's mean error, and its root-mean-square error in a change, were: density 3% low and 4% (32 cases, and 1 with no value); Young's modulus 14% low and 20% (32 cases); index 7% high and 11% (18 cases); dielectric constant κ 4% high and 24% (8 cases, and 2 with no value); Tauc gap 22% low and 29% (27 cases). Over amorphous materials of all sorts, they were 1% high and 2% for 50 bond lengths, and 1% high and 13% for 53 coordination numbers. Between like materials the Tauc gap did no better than predicting no change. There were too few cases to judge dielectric constant κ. No formation energy or thermal conductivity was compared. The check didn't have the cap on the spectrum, or our DFT code's relaxation, spectra and levels, so the errors with those are untested.", "properties": {"density": {"bar": "met", "least_change_taken_as_resolved": "10%"}, "Young's modulus": {"bar": "missed, with an error in a change of 20%, against a bar of 13% and 44% for predicting no change", "least_change_taken_as_resolved": "22%"}, "refractive index": {"bar": "missed, with an error in a change of 11%, against a bar of 3.5% and 22% for predicting no change", "least_change_taken_as_resolved": "13%"}, "mean bond length": {"bar": "missed, with an error in a change of 2.7% among films, against a bar of 2% and 22% for predicting no change", "least_change_taken_as_resolved": "4%"}, "mean coordination number": {"bar": "missed, with an error in a change of 13% (15% among films), against a bar of 10% and 69% for predicting no change", "least_change_taken_as_resolved": "17%"}}, "failed": {"Tauc gap, between like materials": "an error in a change of 29%, against a bar of 9% and 24% for predicting no change"}}, "density_g_per_cm3": {"mean": 4.373, "standard_error": 0.01, "cells": 6}, "youngs_modulus_gpa": null, "refractive_index": null, "tauc_gap_ev": {"mean": 0.692, "standard_error": 0.066, "cells": 6}, "mean_coordination": {"mean": 3.003, "standard_error": 0.019, "cells": 6}, "mean_bond_length_angstrom": {"mean": 2.479, "standard_error": 0.004, "cells": 6}, "formation_energy_ev_per_atom": {"mean": -0.09, "standard_error": 0.003, "cells": 6}, "reuss_lower_bound_on_youngs_modulus_gpa": null, "neighbours": {"Ge": {"Ge": {"number": 1.117, "median_distance_angstrom": 2.501}, "S": {"number": 1.919, "median_distance_angstrom": 2.286}, "Sb": {"number": 0.716, "median_distance_angstrom": 2.699}}, "S": {"Ge": {"number": 1.821, "median_distance_angstrom": 2.286}, "Sb": {"number": 0.402, "median_distance_angstrom": 2.509}}, "Sb": {"Ge": {"number": 1.104, "median_distance_angstrom": 2.699}, "S": {"number": 0.653, "median_distance_angstrom": 2.509}, "Sb": {"number": 1.361, "median_distance_angstrom": 2.905}}}, "spectrum": {"note": "Near and below the gap it includes the defect states that so fast a quench leaves. There one cell's transition can dominate, and so coarse a mesh can exaggerate it. Points that those lowest transitions dominate are left out.", "photon_energy_ev": [1.2, 1.7, 2.2, 2.7, 3.2, 3.7], "epsilon_2": [4.511, 7.146, 9.179, 10.487, 11.555, 11.875]}, "each_cells_hse06_gap_between_levels_at_gamma_ev": [0.737, 0.748, 0.744, 1.031, 0.77, 0.637], "hse06_shift_of_the_spectrum_ev": 0.311, "each_cells_refractive_index": null, "notes_on_the_results": {"why_null": "Values of refractive_index and each_cells_refractive_index that aren't known to be sound are left out. Values of youngs_modulus_gpa, reuss_lower_bound_on_youngs_modulus_gpa and each_cells_refractive_index that aren't known to be sound are left out.", "remarks": ["Cell 1 gave no response to a field. As VASP had left it, its gap in r²SCAN is under 0.25 eV on the spectrum's finer mesh, which is too narrow for a finite field, and its response is left out.", "Cell 2 gave no response to a field. The electrons didn't reach self-consistency.", "Cell 4 gave no response to a field. As VASP had left it, its ε∞ was very uneven or far too large, as a level in the gap can make it, and is left out.", "HSE06's highest filled and lowest empty levels at Γ may be a defect's.", "HSE06's shift is how much further apart it puts the six levels on each side of the gap, on average, than r²SCAN does.", "Tauc's line is fitted to the cells' mean r²SCAN spectrum of independent electrons, raised by HSE06's shift, where α is 100,000 to 400,000 cm⁻¹.", "The cells that have a spectrum have a mean density of 4.373 g/cm³."]}, "run_times": ["melt and quench on a learned NEP in LAMMPS, and an anneal on PET-MAD-S 1.6, 6 runs (100 atoms): 835 to 1,007 s each on 4 vCPUs (AMD EPYC, Intel Xeon).", "r²SCAN+rVV10 relaxation in our DFT code, 6 runs (100 atoms): 44 to 74 s each on 8 vCPUs (AMD EPYC).", "r²SCAN optical spectrum and HSE06 levels in our DFT code, 6 runs (100 atoms): 92 to 106 s each on 16 vCPUs (AMD EPYC, Intel Xeon)."]}